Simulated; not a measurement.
{"formula": "Ag3Bi3TiS8", "space_group": "R-3m", "property": "Seebeck coefficient against doping and temperature", "of": {"carriers": "electrons"}, "method": {"name": "Boltzmann equation at a constant relaxation time, on r²SCAN's bands with spin–orbit coupling", "program": "The DFT code and BoltzTraP2 26.3.1", "known_error": "In our tests on 18 doped crystals with gaps under 1 eV in r²SCAN, it missed 76 measured coefficients by 24 μV/K in the median, and nine in ten by under 100."}, "notes": ["BoltzTraP2 interpolated the bands from 296 k-points that symmetry leaves distinct, and misses further points near the edges by about 3 meV.", "The undoped values hang on the gap, and the coefficient above all on the assumption that electrons and holes have the same relaxation time. At 300 K they hold only for a perfect crystal, since a real one's defects can outnumber so few carriers. At 300 K the coefficient can be tens of μV/K off, since the sums count no state over 18 kT from the Fermi level.", "Each mass is that of one parabolic band with as many electrons and the same conductivity or Seebeck coefficient. Those are of the electrons alone, and count the undoped crystal's own among them.", "The values without an axis are for grains of all orientations side by side.", "While one sign of carrier conducts, the coefficient depends on how the relaxation time changes with energy, and not on its length. The second set of values has scattering in proportion to the density of states, which in doped crystals missed measurements by more, nearly always falling short, and sometimes had the wrong sign.", "Doping only moves the Fermi level in the static crystal's bands, which is crude at 10²¹ per cm³. Phonon drag and polarons are left out, and whether the crystal can be so doped or so heated isn't calculated.", "The remaining notes are on the crystal's structure and ground state.", "r²SCAN puts Cu's and Ag's filled d levels too high, so such a compound's gap is typically 0.6 to 1.1 eV too narrow, and can close."], "caution": "Some of these results are doubtful; see the notes after them.", "values": {"net_doping_per_cm3": [1e+18, 1e+19, 1e+20, 1e+21], "seebeck_coefficient_microvolt_per_K": {"300 K": [-742, -544, -349, -168], "600 K": [273, -461, -405, -208], "900 K": [266, 211, -293, -223]}, "seebeck_coefficient_with_scattering_by_density_of_states_microvolt_per_K": {"300 K": [-618, -422, -236, -123], "600 K": [464, 298, -341, -195], "900 K": [297, 315, 211, -204]}, "seebeck_coefficient_by_axis_microvolt_per_K": {"a": {"300 K": [-748, -550, -355, -172], "600 K": [276, -459, -405, -207], "900 K": [264, 209, -290, -219]}, "c": {"300 K": [-719, -521, -328, -151], "600 K": [260, -472, -404, -211], "900 K": [278, 217, -306, -239]}}, "conductivity_over_relaxation_time_1e18_per_ohm_m_s": {"300 K": [0.016, 0.16, 1.6, 14], "600 K": [0.11, 0.14, 1.2, 12], "900 K": [1.2, 1.0, 1.2, 10]}, "conductivity_over_relaxation_time_by_axis_1e18_per_ohm_m_s": {"a": {"300 K": [0.019, 0.19, 1.9, 17], "600 K": [0.13, 0.17, 1.5, 14], "900 K": [1.5, 1.2, 1.5, 12]}, "c": {"300 K": [0.01, 0.1, 0.99, 8.1], "600 K": [0.056, 0.08, 0.71, 6.6], "900 K": [0.7, 0.58, 0.72, 5.9]}}, "undoped_seebeck_coefficient_microvolt_per_K": {"300 K": 709, "600 K": 378, "900 K": 271}, "undoped_seebeck_coefficient_with_scattering_by_density_of_states_microvolt_per_K": {"300 K": 895, "600 K": 440, "900 K": 294}, "undoped_seebeck_coefficient_by_axis_microvolt_per_K": {"a": {"300 K": 724, "600 K": 378, "900 K": 268}, "c": {"300 K": 630, "600 K": 377, "900 K": 283}}, "undoped_conductivity_over_relaxation_time_1e18_per_ohm_m_s": {"300 K": 0.00025, "600 K": 0.14, "900 K": 1.3}, "undoped_conductivity_over_relaxation_time_by_axis_1e18_per_ohm_m_s": {"a": {"300 K": 0.00031, "600 K": 0.17, "900 K": 1.5}, "c": {"300 K": 0.00012, "600 K": 0.071, "900 K": 0.71}}, "undoped_carriers_of_each_sign_per_cm3": {"300 K": 1800000000000000.0, "600 K": 1.3e+18, "900 K": 1.5e+19}, "fermi_level_above_the_conduction_band_bottom_eV": {"300 K": [-0.15, -0.09, -0.02, 0.05], "600 K": [-0.33, -0.24, -0.12, 0.01], "900 K": [-0.38, -0.36, -0.23, -0.04]}, "conductivity_mass_in_electron_masses": {"300 K": [1.8, 1.8, 1.8, 2.0], "600 K": [2.3, 2.3, 2.3, 2.4], "900 K": [2.7, 2.7, 2.7, 2.8]}, "seebeck_mass_in_electron_masses": {"300 K": [6.8, 6.9, 7.0, 7.2], "600 K": [5.5, 5.5, 5.5, 5.1], "900 K": [4.3, 4.3, 4.2, 3.9]}, "highest_power_factor_over_relaxation_time_1e10_W_per_m_K2_s": {"300 K": 40, "600 K": 51, "900 K": 50}, "doping_at_that_power_factor_per_cm3": {"300 K": 1e+21, "600 K": 1e+21, "900 K": 1e+21}, "seebeck_coefficient_at_that_power_factor_microvolt_per_K": {"300 K": -168, "600 K": -208, "900 K": -223}, "gap_of_these_bands_eV": 0.54}, "structure": {"cell": {"a": 7.88, "c": 19.103}, "sites": [["Ag", "9d", 0.5, 0, 0.5], ["Bi", "9e", 0.5, 0, 0], ["Ti", "3a", 0, 0, 0], ["S", "6c", 0, 0, 0.2455], ["S", "18h", 0.1483, 0.8517, 0.0756]], "relaxed_in": "r²SCAN", "starting_structure": "a calculated one from the Alexandria database"}, "ground_state": {"method": "r²SCAN", "program": "dft", "energy_above_hull_meV_per_atom": 30, "magnetic_order": "none"}, "notes_on_the_results": {"notes": ["The undoped crystal's own electrons and holes change the coefficient by 10 μV/K or more up to 10¹⁹ per cm³ at 600 K and up to 10²⁰ at 900 K, and the second set's often at heavier doping and lower temperature too. Those values, of which some even have their sign reversed, hang on the gap, and on giving electrons and holes the same relaxation time. r²SCAN usually makes a gap too narrow. HSE06 gives these bands a gap of 0.89 eV.", "The bands have a gap of 0.54 eV, against a gap of 0.63 eV without spin–orbit coupling.", "Within 0.3 eV of their bottom, the conduction bands have minima at the zone-boundary point k = (0.5, 0, 0.5) (3 valleys), at the zone-boundary point k = (0, 0.5, 1) (3 valleys, 0.02 eV higher), at a point near k = (0.02, 0.18, 0.38) (6 valleys, 0.04 eV higher), at the zone-boundary point k = (0.5, 0, 0.5) (3 valleys, 0.06 eV higher) and further off at other points. Here k is in the reciprocal axes of the conventional cell. Valleys with a barrier of under 15 meV between them count as one.", "The highest power factor is sought among the dopings of 10¹⁷ to 10²¹ per cm³ that give the coefficient the carriers' own sign, and leave the Fermi level within 0.5 eV of the gap. At 300, 600 and 900 K it is still rising at one of those limits."]}, "run_times": {"this_property": ["r²SCAN+SOC single point with band energies, 4 runs (15 atoms, 4×4×4 k-mesh): from 29 s (bands at 19 k-points) to 2.4 min (bands at 129 k-points) on 16 vCPUs (Intel Xeon), summing to 5.3 min.", "BoltzTraP2, band interpolation and Boltzmann transport (15 atoms, 12 bands, 296 irreducible k-points): 7 s on 4 vCPUs (AMD EPYC).", "BoltzTraP2, band interpolation and search for valleys (15 atoms, 12 bands, 296 irreducible k-points): 5 s on 4 vCPUs (AMD EPYC).", "Together these used 85 vCPU-minutes."]}}